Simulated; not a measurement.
{"formula": "Sr2NiSbO6", "space_group": "I4/m", "property": "lattice thermal conductivity", "of": {"temperature_K": 600}, "method": {"name": "the phonons' Boltzmann equation with three-phonon, four-phonon and isotope scattering but none by spins, and wave-like tunnelling between branches, on forces from r²SCAN+U", "program": "The DFT code, phono3py 4.13 and FourPhonon 1.3, with our own scripts for the force constants", "known_error": "In our test of r²SCAN near 300 K on 7 crystals with such strongly damped phonons, it was typically a factor of 1.4 from the measured value, and mostly too low. None of those was a metal or a magnet, or held hydrogen."}, "notes": ["The crystal is taken as perfectly ordered, and any mixing of its elements on one kind of site, as in a solid solution, would usually lower the conductivity, and greatly if their masses differ widely.", "The conductivity is a mean over directions, for the perfect lattice as it is at 0 K, whether or not that survives to this temperature.", "The forces are those of the ferromagnetic state that was calculated, at 0 K. Heat that the spins carry is left out, and so is their scattering of phonons. That scattering would lower the lattice's part, above all where the spins are disordered. In our test at 300 K, MnF₂, MnO and MnTe, and NiO and Fe₂O₃ with a U, came out at 0.7 to 1.4 times their measured conductivities, but Cr₂O₃ at 3.4 times.", "The strongest bonds set the cubic forces' share, which says little of a loosely held atom.", "The carriers' medians are weighted by the heat that each mode carries, and that of the free path needn't be the product of the other two. These medians follow whichever modes still carry the heat, so more scattering can raise them.", "Branches are counted from the lowest at each wavevector.", "The phonons' mesh has 810 wavevectors, and a listed mode's share of the heat is that of all its equivalent wavevectors together. The modes nearest Γ also stand for the longer waves that the mesh misses, so their shares, and those of the lowest frequencies, depend on the mesh. The four-phonon rates are sampled at random, so the lifetime and share of a mode that is scattered mostly that way can be far off.", "Tunnelling between branches is in the conductivity, and is left out of the shares of the heat and of the medians.", "An element's sites are numbered in the order in which the structure lists them.", "The heat capacity and the diffusivity too are the vibrations' alone.", "Wavevectors q are in the reciprocal axes of the conventional cell.", "The values leave out spin–orbit coupling.", "The remaining notes are on the crystal's structure and ground state.", "In our tests on oxides, the gap in r²SCAN with a U missed measured ones by 0.5 eV on average, and was about as often too wide as too narrow.", "r²SCAN+U can choose the wrong magnetic order, or give one to a crystal that really has none."], "caution": "Some of these results are doubtful; see the notes after them.", "structure": {"cell": {"a": 5.434, "c": 8.236}, "sites": [["Sr", "4d", 0, 0.5, 0.25], ["Ni", "2a", 0, 0, 0], ["Sb", "2b", 0, 0, 0.5], ["O", "4e", 0, 0, 0.2621], ["O", "8h", 0.1995, 0.2904, 0]], "relaxed_in": "r²SCAN+U (U = 2.4 eV on Ni)", "starting_structure": "a calculated one from the Alexandria database"}, "values": {"conductivity_W_per_m_K": 1.9, "conductivity_by_axis_W_per_m_K": {"a": 2.0, "b": 2.0, "c": 1.8}, "isotopically_pure_conductivity_W_per_m_K": 1.9, "conductivity_in_100_nm_grains_W_per_m_K": 1.8, "conductivity_by_axis_within_one_100_nm_grain_W_per_m_K": {"a": 1.8, "b": 1.8, "c": 1.7}, "frequency_below_which_heat_is_carried_in_100_nm_grains_cm-1": {"50%": 85, "90%": 332}, "percent_of_heat_by_the_lowest_three_branches_in_100_nm_grains": 62, "lattice_thermal_diffusivity_mm2_per_s": 0.6, "isochoric_heat_capacity_MJ_per_m3_K": 3.21, "heat_carriers": {"median_free_path_nm": 4.5, "median_speed_km_per_s": 2.7, "median_lifetime_ps": 1.6, "percent_of_heat_capacity_that_carries_half_the_heat": 1.3}, "frequency_below_which_heat_is_carried_cm-1": {"50%": 79, "90%": 319}, "percent_of_heat_by_frequency_cm-1": {"0 to 50": 29, "50 to 100": 35, "100 to 150": 9, "150 to 200": 10, "200 to 250": 3, "250 to 300": 3, "300 to 350": 4, "350 to 400": 2, "400 to 450": 1, "over 450": 5}, "percent_of_heat_by_branch": {"1": 15, "2": 30, "3": 21, "4": 2, "5": 2, "6": 2, "7 to 30": 28}, "modes_that_carry_the_most_heat": [{"branch": 3, "at": "q = (1/9, 0, 0)", "equivalent_wavevectors": 4, "frequency_cm-1": 44, "speed_km_per_s": 6.3, "lifetime_ps": 7.3, "percent_of_heat": 6.1}, {"branch": 2, "at": "q = (1/9, 0, 0)", "equivalent_wavevectors": 4, "frequency_cm-1": 26, "speed_km_per_s": 3.8, "lifetime_ps": 16, "percent_of_heat": 4.9}, {"branch": 3, "at": "q = (1/9, 1/9, 0)", "equivalent_wavevectors": 4, "frequency_cm-1": 62, "speed_km_per_s": 6.1, "lifetime_ps": 4.7, "percent_of_heat": 3.1}, {"branch": 2, "at": "q = (1/9, 0, 1/5)", "equivalent_wavevectors": 8, "frequency_cm-1": 37, "speed_km_per_s": 3.5, "lifetime_ps": 5.1, "percent_of_heat": 2.5}, {"branch": 3, "at": "q = (1/9, 0, 1/5)", "equivalent_wavevectors": 8, "frequency_cm-1": 61, "speed_km_per_s": 5.3, "lifetime_ps": 2.0, "percent_of_heat": 2.2}, {"branch": 2, "at": "q = (1/9, 1/9, 0)", "equivalent_wavevectors": 4, "frequency_cm-1": 36, "speed_km_per_s": 3.8, "lifetime_ps": 8.3, "percent_of_heat": 2.1}, {"branch": 3, "at": "q = (0, 0, 1/5)", "equivalent_wavevectors": 2, "frequency_cm-1": 43, "speed_km_per_s": 5.1, "lifetime_ps": 5.3, "percent_of_heat": 1.8}, {"branch": 1, "at": "q = (1/9, 0, 1/5)", "equivalent_wavevectors": 8, "frequency_cm-1": 31, "speed_km_per_s": 2.8, "lifetime_ps": 5.4, "percent_of_heat": 1.7}], "heat_capacity_weighted_anharmonic_linewidth_percent_of_frequency": 7.3, "cubic_forces_at_classical_thermal_displacements_percent_of_harmonic": 24, "four_phonon_percent_of_heat_carrying_phonons_scattering": 18, "tunnelling_percent_of_conductivity": 28}, "ground_state": {"method": "r²SCAN+U", "program": "dft", "energy_above_hull_meV_per_atom": 37, "magnetic_order": "ferromagnetic"}, "notes_on_the_results": {"notes": ["The force constants were fitted to the forces in 128 randomly displaced supercells, without the long-range forces of Born charges, which couldn't be calculated.", "The conductivity would be 17% higher without four-phonon scattering, and unchanged in the relaxation-time approximation.", "Our own correction for the longest sound waves, which phono3py's mesh samples poorly, gives 9% of the conductivity.", "The grains' walls are taken to scatter every phonon. The conductivity in grains includes 0.55 W/(m K) of tunnelling, which was calculated again with the walls' scattering added to the modes' widths. The values by axis within one grain include tunnelling.", "Tunnelling isn't calculated again for the mean values without four-phonon scattering and with one isotope of each element, but is held at 0.55 W/(m K).", "By the fitted force constants, the lowest optical mode at Γ is 99 cm⁻¹, with 98% of its kinetic energy on O (51% on O2 and 47% on O1); and the lowest mode of the waves that double the cell, at q = (1/2, 0, 1/2), is 68 cm⁻¹, with 51% of its kinetic energy on Sr, 25% on O (20% on O2) and 24% on Sb. A mode can be low because its atoms are heavy, so these shares needn't show which atom is held most loosely.", "At 600 K its phonons are strongly damped. Heat then also shifts their frequencies, which is left out, and can change the value by a third or more.", "A separate calculation of its harmonic spectrum, by frozen waves, found no imaginary mode at its own wavevectors.", "The remaining notes are on the crystal's structure and ground state.", "The gap depends on the magnetic order: on the k-points of the final runs in r²SCAN+U, an order with opposed spins at +10.1 meV per Ni has a gap about 0.3 eV wider than the given order's."]}, "run_times": {"this_property": ["Drawing of randomly displaced supercells: 1 s on 4 vCPUs (Intel Xeon).", "r²SCAN+U single point, 132 runs (spin-polarised): from 23 s (30 atoms, 50 k-points) to 2.7 min (50 atoms, 30 k-points) on 16 vCPUs, summing to 2.1 h.", "PBEsol+U single point, 5 runs (10 atoms, spin-polarised): from 5 s (4×4×4 k-mesh, light settings) to 21 s (9×9×9 k-mesh) on 4 vCPUs, summing to 52 s.", "PBEsol+U search for the lowest filling of the orbitals, 2 runs (10 atoms, 3×3×3 k-mesh, spin-polarised, light settings): 6 to 10 s each on 4 vCPUs (Intel Xeon).", "PBEsol+U relaxation (10 atoms, 144 k-points, spin-polarised, 6 steps): 26 s on 4 vCPUs (Intel Xeon).", "PBEsol+U relaxation (10 atoms, 300 k-points, spin-polarised, 2 steps): 6 s on 16 vCPUs (AMD EPYC).", "PBEsol+U single point with band energies, 5 runs (10 atoms, 9×9×9 k-mesh, spin-polarised): from 10 s (bands at 15 k-points) to 31 s (bands at 937 k-points) on 16 vCPUs, summing to 95 s.", "phono3py and FourPhonon, phonon Boltzmann transport with three-phonon scattering and randomly sampled four-phonon processes, after a fit of force constants to given forces (10 atoms, 810 three-phonon q-points): 3.8 min on 16 vCPUs (AMD EPYC).", "Together these used 35 vCPU-hours."]}}